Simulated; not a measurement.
{"series": "The size of P on a site of Ni in metals", "what_changes": "the host", "about": "These values are gathered from the members' own records, and the series may have further members that aren't given here. A pair of members is compared in the methods that have both. The methods disagree on it if two put it in opposite orders, each by more than any stated margin, and it's otherwise too close to tell if one is within that margin. Signs are counted likewise. A percentage is null where the mean size is within the margin. Agreement between methods doesn't show that they're right.", "quantities": [{"quantity": "the relaxation volume, in Å³", "methods_and_checks": ["Plane-wave PAW DFT, from supercells' stresses, with each method on its own lattice. On about 4×4×4 k-points the main method (PBEsol, or RPBE in Fe, Co and Ni) missed 63 measured volumes of solutes and vacancies in elemental metals by just over 25% of their mean size on average, with every clear sign right, which narrowly fails a mark that was set beforehand. It was worst in iron and for both vacancies that were checked, whose contractions came out about twice the measured ones. No compound was checked. The series' departures from straight lines depend on the k-mesh, and are unsure."], "members": [{"member": "B2 NiAl", "PBEsol": 5.0, "r²SCAN": 5.0, "RPBE": 5.2}, {"member": "fluorite-type NiSi2", "PBEsol": 8.5, "r²SCAN": 9.5, "RPBE": 9.2}, {"member": "orthorhombic NiSi", "PBEsol": 7.7, "r²SCAN": 8.6, "RPBE": 8.7}], "agreement": {"margin": 0.7, "all methods": {"on_each_member's_sign": {"agree": 3, "disagree": 0}, "on_each_pair's_order": {"agree": 2, "disagree": 0, "too_close_to_tell": 1}}, "r²SCAN against PBEsol": {"on_each_member's_sign": {"agree": 3, "disagree": 0}, "on_each_pair's_order": {"agree": 3, "disagree": 0}, "mean_difference": 0.633, "mean_absolute_difference_as_percent_of_the_mean_size": 9.0, "mean_absolute_difference_in_changes_between_members_as_percent_of_their_mean_size": 28.6}, "RPBE against PBEsol": {"on_each_member's_sign": {"agree": 3, "disagree": 0}, "on_each_pair's_order": {"agree": 2, "disagree": 0, "too_close_to_tell": 1}, "mean_difference": 0.633, "mean_absolute_difference_as_percent_of_the_mean_size": 9.0, "mean_absolute_difference_in_changes_between_members_as_percent_of_their_mean_size": 22.9}}}]}